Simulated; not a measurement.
{"formula": "Ag2AuNpCl8", "space_group": "P-1", "property": "electric field gradients and quadrupole couplings", "method": {"name": "r²SCAN+U (U = 1 eV on Np)", "program": "dft", "known_error": "These runs use the DFT code's usual PAW data, as the ground state did."}, "notes": ["The gradients are for atoms at rest. Vzz is the tensor's principal value of largest size. A coupling is the size of eQVzz/h, for the isotope's tabulated quadrupole moment Q (Stone, IAEA, INDC(NDS)-0833, 2021). A site's number counts its element's sites in the structure's order.", "Spin–orbit coupling is left out, which can move the gradients at and beside Au and Np. In our tests it moved some heavy elements' by next to nothing, and Bi's in Bi₂Se₃ by over half.", "The gradients are those of the magnetic state, whose order, uneven filling of the orbitals or slight distortion can give a site a gradient or an asymmetry that the structure's symmetry forbids. Where it makes a site's atoms differ, the largest is given. An NQR line leaves out the hyperfine field of that order, which would split it.", "The remaining notes are on the crystal's structure and ground state.", "The ground state's moments on neptunium are the spins alone, without the orbital moments that spin–orbit coupling brings. The real moments on neptunium, and their order, may be quite different, or they may vanish.", "r²SCAN+U can choose the wrong magnetic order, or give one to a crystal that really has none."], "caution": "Some of these results are doubtful; see the notes after them.", "structure": {"cell": {"a": 6.583, "b": 7.257, "c": 8.727, "alpha": 63.33, "beta": 75.03, "gamma": 63.23}, "sites": [["Ag", "2i", 0.4005, 0.5371, 0.7989], ["Au", "1a", 0, 0, 0], ["Np", "1g", 0, 0.5, 0.5], ["Cl", "2i", 0.0633, 0.8813, 0.3087], ["Cl", "2i", 0.0119, 0.5417, 0.7799], ["Cl", "2i", 0.3952, 0.8068, 0.9419], ["Cl", "2i", 0.4364, 0.273, 0.4997]], "relaxed_in": "r²SCAN+U (U = 1 eV on Np)", "starting_structure": "a calculated one from the Alexandria database"}, "values": {"sites": {"Ag": {"Vzz_1e21_V_per_m2": 5.1, "asymmetry": 0.56}, "Au": {"Vzz_1e21_V_per_m2": -17.3, "asymmetry": 0.18, "Vzz_axis": "towards a neighbouring Cl", "isotope": "197Au", "quadrupole_coupling_size_MHz": 229, "highest_NQR_line_MHz": 115}, "Np": {"Vzz_1e21_V_per_m2": null}, "Cl1": {"Vzz_1e21_V_per_m2": 12.9, "asymmetry": 0.68, "isotope": "35Cl", "quadrupole_coupling_size_MHz": 25.5, "highest_NQR_line_MHz": 13.7}, "Cl2": {"Vzz_1e21_V_per_m2": 5.65, "asymmetry": 0.93, "isotope": "35Cl", "quadrupole_coupling_size_MHz": 11.2, "highest_NQR_line_MHz": 6.33}, "Cl3": {"Vzz_1e21_V_per_m2": 16.7, "asymmetry": 0.12, "isotope": "35Cl", "quadrupole_coupling_size_MHz": 33.0, "highest_NQR_line_MHz": 16.5}, "Cl4": {"Vzz_1e21_V_per_m2": -6.34, "asymmetry": 0.78, "isotope": "35Cl", "quadrupole_coupling_size_MHz": 12.5, "highest_NQR_line_MHz": 6.88}}}, "ground_state": {"method": "r²SCAN+U", "program": "dft", "energy_above_hull_meV_per_atom": 44, "magnetic_order": "antiferromagnetic", "kind_of_order_is_decided_in_this_method": false}, "notes_on_the_results": {"notes": ["In 10²¹ V/m², Vzz comes out as +11.5 (asymmetry 0.63) at Np. That isn't given as a value, since the f shell may be partly filled, and this calculation can't be relied on for which of its orbitals are filled.", "By Löwdin's projections in the DFT code, Au's d orbitals hold 9.46 electrons, and dxy + dx²−y² − (dxz + dyz)/2 − dz² is +0.23, with z along the axis of Vzz. These counts move charge from anions to cations, so they compare only between sites with like neighbours, and to about 0.03 electron. A positive imbalance makes Vzz more positive, but uneven p orbitals, which aren't counted, often outweigh it.", "The gradient at Au is less sure than the known error says. Those of linear gold(I) were 11 to 38% too small, and those of square-planar gold(III) up to 1.9 mm/s off, most of all where the measured one is near zero.", "Where the asymmetry is near 1, Vzz's sign and axis say little.", "The remaining notes are on the crystal's structure and ground state.", "The crystal's relaxation moved far from the starting structure.", "The electrons with a U may settle in several states, and this is the lowest that a search found in this cell.", "The crystal has moments on Au, which has no U, and in our tests on such compounds the gap in r²SCAN+U was typically a third of HSE06's."]}, "run_times": {"this_property": ["r²SCAN+U single point with electric field gradients (24 atoms, 60 k-points, spin-polarised): 66 s on 16 vCPUs (Intel Xeon).", "r²SCAN+U single point (24 atoms, 60 k-points, spin-polarised): 3.5 min on 16 vCPUs (Intel Xeon).", "Together these used 73 vCPU-minutes."]}}